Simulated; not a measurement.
{"formula": "Ga7AlSb8", "space_group": "F-43m", "property": "point defect", "of": {"defect": "Ga on Al's site"}, "method": {"name": "r²SCAN+rVV10 supercell at one k-point, searched from several starting structures in PBEsol, corrected for its size, and set against HSE06's band edges, with the energies of the states that are stable or nearly so from a larger supercell of 128 atoms", "program": "VASP 6.6.1, with our DFT code for the band edges and the permittivity, and pydefect 0.10.1 for the correction", "known_error": "This sort of defect wasn't checked systematically, but donors' levels deeper than 0.1 eV were 0.4 eV from measured ones on average, and anion vacancies' 0.6 eV; formation energies were 0.5 eV off for Schottky and Frenkel pairs, nearly all in halides, and a like calculation of neutral oxygen vacancies was 0.8 eV off; those tests had no larger supercell."}, "notes": ["Charges from +2 to −2 were calculated, in a supercell of 64 atoms whose images lie 12.2 Å apart. There, at one mean-value k-point, away from Γ, VASP relaxed 14 defect structures with PBEsol, and then, with r²SCAN+rVV10, the best at each charge that the defect held. A relaxation stops, often at its first step in the second functional, once it is predicted to gain under 4 meV more in the first or 8 meV in the second, and that gain is counted. One that runs out of steps may have up to 50 meV left. The size correction (after Kumagai and Oba) uses a static permittivity of 15.6.", "An electron that might trap itself beside it wasn't sought. Only the nearest neighbours are listed, so longer bonds may be left out.", "The remaining notes are on the crystal's structure and ground state.", "Without spin–orbit coupling, a narrow gap in r²SCAN+rVV10 of a compound of Sb, Te, Hg or Tl can be too wide as well as too narrow.", "With spin–orbit coupling a gap in r²SCAN+rVV10 is usually too narrow, so it needn't be nearer the real one than the gap without."], "values": {"host_band_gap_eV": 0.93, "stable_charges": [0], "transition_levels": [], "formation_energy_with_fermi_level_at_valence_band_top_eV": {"0": -0.05}, "formation_energy_with_fermi_level_in_mid_gap_eV": -0.05, "growth_for_these_energies": {"favours_the_defect": "most", "chemical_potentials_from_elements_at_0_K_eV": {"Ga": 0.0, "Al": -0.06}, "in_equilibrium_with": ["solid AlSb from the Materials Project", "solid GaSb from the Materials Project"]}}, "structure": {"cell": {"a": 12.222}, "sites": [["Ga", "4a", 0, 0, 0], ["Ga", "24g", 0.0002, 0.25, 0.25], ["Al", "4b", 0.5, 0.5, 0.5], ["Sb", "16e", 0.3746, 0.3746, 0.3746], ["Sb", "16e", 0.875, 0.875, 0.875]], "relaxed_in": "r²SCAN+rVV10", "starting_structure": "an ordered model of a disordered alloy, made by putting other elements into a structure from the Materials Project or the Crystallography Open Database and relaxing it with the learned potential PET-OMat"}, "ground_state": {"method": "r²SCAN+rVV10", "program": "our DFT code", "energy_above_hull_meV_per_atom": 1, "magnetic_order": "none"}, "notes_on_the_results": {"notes": ["Aligned by the mean electrostatic potential, HSE06's valence-band top lies 0.15 eV below r²SCAN+rVV10's, and its conduction-band bottom 0.22 eV above r²SCAN+rVV10's, whose gap is 0.56 eV with the supercell's settings. These values leave out spin–orbit coupling, which narrows the ground state's gap by 0.21 eV. Unless it is said below, a deep level stays put while those edges move, so its depth changes by that edge's shift.", "With r²SCAN+rVV10, VASP also relaxed the states that are stable or nearly so in a larger supercell, of 128 atoms whose images lie 17.3 Å apart, and corrected them likewise. That changed their energies by 0.00 eV at 0. The results include those changes, while the structures and any other state's energy are the first cell's. Counting from the valence-band top, the first cell alone gave no level in the gap.", "The defect is neutral at every Fermi level, with no level in the gap.", "At a charge of 0, it has 4 Sb at 2.64 Å, where Al had 4 Sb at 2.65 Å.", "These energies put the crystal 1 meV per atom above its competing phases of other formulas, which is within the functional's error, so it is taken as level with them, which narrows the chemical potentials' range or fixes them.", "When neutral it costs about nothing, so it mixes freely with the host."]}, "run_times": {"this_property": ["Our DFT code, r²SCAN single point, 2 runs (16 atoms): 11 s (3×3×3 k-mesh) and 19 s (5×5×5 k-mesh) on 4 vCPUs (AMD EPYC).", "Our DFT code, r²SCAN single point with band energies (16 atoms, 4×4×4 k-mesh, bands at 32 k-points): 13 s on 16 vCPUs (AMD EPYC).", "Our DFT code, r²SCAN single point with band energies, 3 runs (16 atoms, 4×4×4 k-mesh): from 15 s (bands at 4 k-points) to 25 s (bands at 11 k-points) on 4 vCPUs (AMD EPYC), summing to 61 s.", "Our DFT code, HSE06 single point with band energies (16 atoms, 4×4×4 k-mesh, bands at 1 k-point): 1.8 min on 16 vCPUs (AMD EPYC).", "Our DFT code, r²SCAN DFPT Γ-point phonons, permittivity and Born charges with their ground state (16 atoms, 5×5×5 k-mesh, further k-points of its own for the field's response): 2.7 min on 16 vCPUs (AMD EPYC).", "pydefect, finite-size charge corrections, 11 runs: 2 to 3 s each on 4 vCPUs (Intel Xeon), summing to 29 s.", "Its runs, timed or not, include those on the perfect crystal, and any on an element, but not those behind its hull of competing phases."]}}